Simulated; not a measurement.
{"formula": "LaYI5", "space_group": "P2_1/m", "property": "magnetic ground state among collinear orders", "method": {"name": "r²SCAN+rVV10", "program": "dft", "known_error": "On insulators without a U in our tests, it told rightly whether a magnet has a net moment or is an antiferromagnet in 124 of 135, missed measured ordered moments by 0.4 μB on average, and gave an order to 9 of 22 that really have none. Its competing phases and elements may have used any of our builds. Put on one zero, their energies agreed within 0.13 meV per atom in nine of ten, but about one magnetic run in fifty ended in another state."}, "notes": ["The moments are spins alone, and a site's is that within a sphere whose radius is about 0.4 of its atom's shortest bond.", "The values with spin–orbit coupling rest on a further run, with no atom moved and the spins started along c. All the others leave it out."], "caution": "Some of these results are doubtful; see the notes after them.", "structure": {"cell": {"a": 8.595, "b": 4.328, "c": 14.359, "beta": 90}, "sites": [["La", "2e", 0.0892, 0.25, 0.1597], ["Y", "2e", 0.5847, 0.25, 0.6566], ["I", "2e", 0.1557, 0.25, 0.9272], ["I", "2e", 0.3136, 0.25, 0.4881], ["I", "2e", 0.6505, 0.25, 0.283], ["I", "2e", 0.6346, 0.25, 0.8745], ["I", "2e", 0.9491, 0.25, 0.6736]], "relaxed_in": "r²SCAN+rVV10", "starting_structure": "a calculated one from the Alexandria database"}, "values": {"magnetic_order": "antiferromagnetic", "kind_of_order_is_decided_in_this_method": true, "net_moment_μB_per_formula_unit": 0.0, "site_moments_μB": {"La": [0.19, -0.19], "Y": [0.2, -0.2]}, "with_spin_orbit": {"sizes_of_spin_moments_μB": {"La": 0.18, "Y": 0.2}}, "without_it_on_the_same_k_points": {"sizes_of_spin_moments_μB": {"La": 0.19, "Y": 0.2}}, "list_of_orders": [{"order": "the ground state's order (spins opposed in none of the Y–Y pairs at 5.20 Å, all of the La–La pairs at 5.30 Å and all of the La–Y pairs at 6.72 Å)", "energy_meV_per_magnetic_atom": -1.3}, {"order": "spins opposed in all of the Y–Y pairs at 5.20 Å, all of the La–La pairs at 5.30 Å and all of the La–Y pairs at 6.72 Å", "energy_meV_per_magnetic_atom": -1.1}, {"order": "spins opposed in none of the Y–Y pairs at 5.20 Å, none of the La–La pairs at 5.30 Å and all of the La–Y pairs at 6.72 Å", "energy_meV_per_magnetic_atom": -1.0}, {"order": "parallel spins", "energy_meV_per_magnetic_atom": 0}]}, "ground_state": {"method": "r²SCAN+rVV10", "program": "dft", "energy_above_hull_meV_per_atom": 20}, "notes_on_the_results": {"notes": ["By their coarse meshes of k-points, the list's energies can be several meV off.", "Spins are parallel out to 5.20 Å, and opposed in all of the La–La pairs at 5.30 Å and in all of the La–Y pairs at 6.72 Å. The spins form (1 0 −2) layers 2.8 Å apart, two up and two down.", "This is the lowest state found from 25 collinear starts. The list's distances and energies, per La or Y atom, are from rougher runs with fewer k-points, on the structure relaxed from parallel spins. With the full k-points, and relaxed only where that promised a gain, this state lies 1.2 meV per La or Y atom below parallel spins. Relaxing this order promised next to no gain, so its structure is the one to which the parallel start relaxed. The list leaves out further states, from −0.8 up.", "In r²SCAN+rVV10, a gap as narrow as this crystal's is often half the real one, or less."]}}